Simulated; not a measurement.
{"formula": "Fr2CuBrCl3", "space_group": "I4mm", "property": "electric field gradients and quadrupole couplings", "method": {"name": "r²SCAN+rVV10", "program": "dft", "known_error": "In our tests on 74 crystals, none a known magnet or with a U, 83 quadrupole couplings lay typically 10% from the measured ones, but small ones can be far off, and in four salts with nearly degenerate d orbitals Fe's Mössbauer splittings were mostly 1.6 to 3 times too large."}, "notes": ["The gradients are for atoms at rest. Vzz is the tensor's principal value of largest size. A coupling is the size of eQVzz/h, for the isotope's tabulated quadrupole moment Q (Stone, IAEA, INDC(NDS)-0833, 2021). A site's number counts its element's sites in the structure's order.", "We haven't compared a gradient at Fr1 and Fr2 with measurement, so the known error doesn't cover it.", "The gradients are those of the magnetic state, whose order, uneven filling of the orbitals or slight distortion can give a site a gradient or an asymmetry that the structure's symmetry forbids. Where it makes a site's atoms differ, the largest is given. An NQR line leaves out the hyperfine field of that order, which would split it.", "The values leave out spin–orbit coupling.", "The remaining notes are on the crystal's structure and ground state.", "Nearly all the compounds of Fr from which the hull is built are copies of like elements' compounds, so a missing competing phase is likelier than usual.", "r²SCAN binds monovalent Cu in halides too weakly against divalent Cu and the metal, by 0.3 to 0.5 eV for each Cu atom in our tests against measurement. So it makes the real CuCl, CuBr and CuI unstable, and halides with less Cu too stable.", "Without a U, r²SCAN+rVV10 can turn an insulating oxide or halide with moments into a metal.", "r²SCAN+rVV10 can give a metal moments that are too large, or that the real one lacks, and can choose the wrong order."], "caution": "The crystal's structure or ground state is in some doubt; see the notes after the results.", "structure": {"cell": {"a": 5.14, "c": 16.833}, "sites": [["Fr", "2a", 0, 0, 0], ["Fr", "2a", 0, 0, 0.2838], ["Cu", "2a", 0, 0, 0.6375], ["Br", "2a", 0, 0, 0.7837], ["Cl", "2a", 0, 0, 0.5008], ["Cl", "4b", 0, 0.5, 0.1398]], "relaxed_in": "r²SCAN+rVV10", "starting_structure": "a guess, made by putting other elements into another crystal's structure, with its cell estimated from like compounds, by learned potentials and a fit to DFT's volumes"}, "values": {"sites": {"Fr1": {"Vzz_1e21_V_per_m2": 3.74, "asymmetry": 0.0}, "Fr2": {"Vzz_1e21_V_per_m2": 7.03, "asymmetry": 0.0}, "Cu": {"Vzz_1e21_V_per_m2": 6.28, "asymmetry": 0.0, "Vzz_axis": "along c (along its bonds to Br and Cl)", "isotope": "63Cu", "quadrupole_coupling_size_MHz": 33.4, "highest_NQR_line_MHz": 16.7}, "Br": {"Vzz_1e21_V_per_m2": 27.7, "asymmetry": 0.0, "isotope": "79Br", "quadrupole_coupling_size_MHz": 207, "highest_NQR_line_MHz": 103}, "Cl1": {"Vzz_1e21_V_per_m2": 13.1, "asymmetry": 0.0, "isotope": "35Cl", "quadrupole_coupling_size_MHz": 25.8, "highest_NQR_line_MHz": 12.9}, "Cl2": {"Vzz_1e21_V_per_m2": 15.4, "asymmetry": 0.1, "isotope": "35Cl", "quadrupole_coupling_size_MHz": 30.4, "highest_NQR_line_MHz": 15.2}}}, "ground_state": {"method": "r²SCAN+rVV10", "program": "dft", "energy_above_hull_meV_per_atom": 35, "magnetic_order": "ferromagnetic", "kind_of_order_is_decided_in_this_method": false}, "notes_on_the_results": {"notes": ["By Löwdin's projections, Cu's d orbitals hold 9.45 electrons, and dxy + dx²−y² − (dxz + dyz)/2 − dz² is +0.26, with z along the axis of Vzz. These counts move charge from anions to cations, so they compare only between sites with like neighbours, and to about 0.03 electron. A positive imbalance makes Vzz more positive, but uneven p orbitals, which aren't counted, often outweigh it.", "At Fr1, Fr2, Br, Cl1 and Cl2, a coarser mesh of k-points may change the gradient by up to a quarter, or by 0.04 × 10²¹ V/m² where it is small.", "The remaining notes are on the crystal's structure and ground state.", "The magnetic order is undecided, since the lowest states are too close to rank with confidence.", "The Cu ions lie on a symmetry axis and, by a rough count from the net moment, may have their d level partly filled, and no run started from a Jahn–Teller distortion that alternates from ion to ion. So r²SCAN+rVV10 could have missed a gap that needs such a distortion, or an order of the orbitals or charges."]}, "run_times": {"this_property": ["r²SCAN+rVV10 single point with electric field gradients, 2 runs (7 atoms, spin-polarised): 70 s (972 k-points) and 2.1 min (1,944 k-points) on 16 vCPUs (Intel Xeon).", "r²SCAN+rVV10 single point (7 atoms, 392 k-points, spin-polarised): 52 s on 16 vCPUs (Intel Xeon).", "Together these used 66 vCPU-minutes."]}}